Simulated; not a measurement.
{"formula": "Sr2ZrSnO6", "space_group": "Fm-3m", "property": "phonon spectrum", "method": {"name": "harmonic phonons by finite displacements in r²SCAN", "program": "Our DFT code for the forces and phonopy 4.13 for the interpolation, with our own scripts for the force constants and sums", "known_error": "In our tests of r²SCAN, 11 of 136 crystals with a measured structure had an imaginary mode, and in 7 crystals whose lowest mode was at 20i to 73i cm⁻¹, VASP's lay within 9 cm⁻¹ of it."}, "notes": ["The force constants are from frozen waves at 8 distinct wavevectors, on a superlattice that is at least 23 Å across.", "The LO–TO splitting is from Born charges and ε∞ found by perturbation theory in our DFT code with r²SCAN.", "The zone's boundary is listed only where a wave doubles the cell.", "The dispersion's lines are in the reciprocal axes of the conventional cell, and run from Γ up to the wave that doubles the primitive cell. At ζ = 0 the longitudinal modes have their shift for that direction.", "A negative frequency is an imaginary one.", "The values leave out spin–orbit coupling.", "The remaining notes are on the crystal's structure and ground state.", "The gap in r²SCAN is typically 20 to 30% too narrow, by our tests."], "caution": "Some of these results are doubtful; see the notes after them.", "structure": {"cell": {"a": 8.204}, "sites": [["Sr", "8c", 0.25, 0.25, 0.25], ["Zr", "4a", 0, 0, 0], ["Sn", "4b", 0.5, 0.5, 0.5], ["O", "24e", 0.2518, 0, 0]], "relaxed_in": "r²SCAN", "starting_structure": "a calculated one from the Materials Project"}, "values": {"has_imaginary_modes": true, "most_imaginary_frequency_cm-1": -162, "most_imaginary_at": "Γ", "highest_frequency_cm-1": 842, "optical_frequencies_at_gamma_cm-1": [-162, -162, -162, 61, 61, 61, 86, 86, 86, 185, 185, 185, 249, 249, 249, 307, 307, 307, 376, 376, 376, 606, 606, 650, 650, 650, 842], "frequencies_at_zone_boundary_cm-1": {"X": [-149, 62, 62, 66, 66, 73, 103, 103, 150, 159, 209, 209, 221, 223, 234, 234, 245, 245, 256, 256, 364, 364, 400, 432, 610, 642, 645, 645, 774, 818], "L": [53, 57, 57, 70, 70, 84, 84, 85, 100, 100, 101, 101, 216, 232, 249, 249, 254, 254, 324, 324, 325, 325, 405, 407, 572, 572, 669, 669, 803, 831]}, "dispersion_cm-1": {"(ζ, 0, 0)": {"ζ = 0": [-162, -162, -162, 0, 0, 0, 61, 61, 86, 86, 86, 140, 185, 185, 185, 249, 249, 307, 307, 307, 376, 376, 376, 401, 606, 606, 650, 650, 782, 842], "ζ = 1/2": [-156, -37, -37, 54, 54, 81, 85, 85, 86, 86, 119, 184, 205, 208, 208, 243, 249, 249, 298, 298, 369, 369, 389, 412, 608, 618, 647, 647, 779, 834], "ζ = 1": [-149, 62, 62, 66, 66, 73, 103, 103, 150, 159, 209, 209, 221, 223, 234, 234, 245, 245, 256, 256, 364, 364, 400, 432, 610, 642, 645, 645, 774, 818]}, "(ζ, ζ, 0)": {"ζ = 0": [-162, -162, -162, 0, 0, 0, 61, 61, 86, 86, 86, 140, 185, 185, 185, 249, 249, 307, 307, 307, 376, 376, 376, 401, 606, 606, 650, 650, 782, 842], "ζ = 1/2": [-62, 38, 51, 64, 76, 77, 83, 95, 101, 105, 119, 172, 183, 223, 232, 249, 255, 276, 296, 307, 342, 342, 407, 411, 572, 617, 645, 669, 795, 828], "ζ = 1": [-149, 62, 62, 66, 66, 73, 103, 103, 150, 159, 209, 209, 221, 223, 234, 234, 245, 245, 256, 256, 364, 364, 400, 432, 610, 642, 645, 645, 774, 818]}, "(ζ, ζ, ζ)": {"ζ = 0": [-162, -162, -162, 0, 0, 0, 61, 61, 86, 86, 86, 140, 185, 185, 185, 249, 249, 307, 307, 307, 376, 376, 376, 401, 606, 606, 650, 650, 782, 842], "ζ = 1/4": [-128, -109, -109, 51, 51, 82, 82, 82, 88, 88, 105, 142, 164, 214, 214, 269, 269, 284, 290, 290, 364, 364, 390, 406, 588, 588, 661, 661, 791, 838], "ζ = 1/2": [53, 57, 57, 70, 70, 84, 84, 85, 100, 100, 101, 101, 216, 232, 249, 249, 254, 254, 324, 324, 325, 325, 405, 407, 572, 572, 669, 669, 803, 831]}}, "density_of_states": {"bin_width_cm-1": 50, "percent_of_modes": [2, 19, 10, 8, 9, 12, 6, 4, 6, 0, 0, 4, 5, 5, 0, 3, 3], "percent_imaginary": 4.5}, "mean_frequency_cm-1": null, "zero_point_energy_meV_per_atom": null, "vibrational_entropy_J_per_K_mol_atoms": null, "isochoric_heat_capacity_J_per_K_mol_atoms": null}, "ground_state": {"method": "r²SCAN", "program": "our DFT code", "energy_above_hull_meV_per_atom": 33, "magnetic_order": "none"}, "notes_on_the_results": {"notes": ["There are imaginary modes at 7 of the 8 wavevectors that were calculated. The lowest calculated mode is 162i cm⁻¹ at Γ. It has 100% of its kinetic energy on O. O moves furthest. So the crystal would distort at 0 K, unless zero-point motion prevents it. Heat can make such a structure stable, which harmonic phonons can't show.", "The optical frequencies at Γ are without the shift of the longitudinal modes, which takes none above the highest.", "The sums over the modes don't count as values, since they need every mode to be real. With every imaginary mode, which is 4.5% of all, taken as a real one of the same size, the sums over the zone give a mean frequency of 293 cm⁻¹, a zero-point energy of 54.6 meV per atom, and at 298 K an entropy of 27.0 and a heat capacity of 20.4 J/(K·mol of atoms). The lowest gap in the spectrum runs from 432 to 572 cm⁻¹.", "The remaining notes are on the crystal's structure and ground state.", "The crystal lies 33 meV per atom above another structure of this formula, one from Alexandria in space group P2_1/c."]}, "run_times": {"this_property": ["Our DFT code, r²SCAN single point, 13 runs: from 10 s (10 atoms, 4×4×4 k-mesh) to 35 s (20 atoms, 32 k-points) on 4 vCPUs (Intel Xeon), summing to 6.1 min.", "Our DFT code, r²SCAN single point, 25 runs (40 atoms, 16 k-points): 8 to 32 s each on 16 vCPUs, summing to 5.4 min.", "Our DFT code, r²SCAN DFPT permittivity and Born charges with their ground state (10 atoms, 4×4×4 k-mesh, further k-points of its own for the field's response): 22 s on 4 vCPUs (Intel Xeon).", "phonopy, phonon spectrum and thermal properties from given force constants (10 atoms): 4 s on 4 vCPUs (AMD EPYC).", "phonopy, phonon density of states from given force constants (10 atoms): 5 s on 4 vCPUs (AMD EPYC).", "phonopy, phonon dispersion from given force constants (10 atoms): 3 s on 4 vCPUs (AMD EPYC).", "Together these used 1.9 vCPU-hours."]}}